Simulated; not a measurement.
{"formula": "FeTiF6", "space_group": "C2", "property": "relaxed structure and formation energy", "method": {"name": "r²SCAN+U (U = 2.5 eV on Fe and 1.4 eV on Ti)", "program": "dft", "known_error": "On oxides and halides with a U in our tests, it missed measured formation enthalpies by 0.03 eV per atom and volumes by 1% on average. Its competing phases and elements may have used any of our builds. Put on one zero, their energies agreed within 0.13 meV per atom in nine of ten, but about one magnetic run in fifty ended in another state."}, "notes": ["A learned potential took the relaxation's first steps, and DFT finished it. No distortion of lower symmetry was looked for, except any that an order of spins or orbitals brings, so the crystal may be unstable against one.", "The hull is built from a list of measured and predicted phases of these elements, in the same method. Most of those were relaxed by a learned potential and then loosely by DFT, which in a few left the potential's cell as it was.", "The energies of the metals with a U, and of O₂, F₂ and Cl₂, each have a shift that is fitted to measured formation enthalpies.", "In our tests on fluorides of Cr and Co, the method favoured the metal's higher valence by about 0.2 eV per metal atom, which bears on the energy above the hull.", "A label such as Fe1 counts that element's sites, in the structure's order.", "The formation energy is relative to Fe's fitted energy, Ti's fitted energy and F₂'s fitted energy.", "Its gap is called direct or indirect in the zone of the magnetic cell, which is twice as large as the crystal's primitive cell and folds its bands.", "In our tests on five chlorides and bromides, the gap in r²SCAN with a U was up to 1.5 eV too narrow. We have tested no fluoride, whose gap may be several eV too narrow.", "r²SCAN+U can choose the wrong magnetic order, or give one to a crystal that really has none.", "With a U, an order of the d orbitals can distort a crystal far more than it really does."], "caution": "Some of these results are doubtful; see the notes after them.", "values": {"formation_energy_eV_per_atom": -3.23, "energy_above_hull_meV_per_atom": 9, "band_gap_eV": 1.66, "gap_is_direct": true, "least_direct_gap_eV": 1.66, "density_g_per_cm3": 3.55, "volume_Å3_per_atom": 12.74, "magnetic_order": "antiferromagnetic", "kind_of_order_is_decided_in_this_method": true, "net_moment_μB_per_formula_unit": 0.0, "dimensions_of_bonding": 3, "is_polar": true, "nearest_neighbours_Å": {"Ti–F": 1.86, "Fe–F": 2.02}, "neighbours": {"Fe1 and Fe2": "6 F at 2.02 to 2.11 Å [FeF₆ octahedron, angles 85 to 102°]", "Ti": "6 F at 1.86 to 1.90 Å [TiF₆ octahedron]", "F1, F2, F3, F4, F5 and F6": "1 Ti at 1.86 to 1.90 Å and 1 Fe at 2.02 to 2.11 Å (Ti–F–Fe 138 to 143°)"}, "shortest_distances_of_other_pairs_Å": {"Fe–Ti": 3.68}, "lowest_mixture_of_other_formulas": [{"formula": "TiF4", "space_group": "Pnma", "share_of_atoms": 0.625, "formation_energy_eV_per_atom": -3.579, "structure_is_from": "the Materials Project"}, {"formula": "FeF2", "space_group": "P4_2/mnm", "share_of_atoms": 0.375, "formation_energy_eV_per_atom": -2.537, "structure_is_from": "the Materials Project"}], "energy_above_that_mixture_meV_per_atom": -42}, "structure": {"cell": {"a": 4.969, "b": 8.768, "c": 9.358, "beta": 90.26}, "sites": [["Fe", "2a", 0, 0, 0], ["Fe", "2b", 0, 0.3401, 0.5], ["Ti", "4c", 0.008, 0.6717, 0.2507], ["F", "4c", 0.1211, 0.5123, 0.6328], ["F", "4c", 0.1411, 0.8278, 0.135], ["F", "4c", 0.1641, 0.8128, 0.6327], ["F", "4c", 0.1836, 0.1828, 0.6314], ["F", "4c", 0.1865, 0.5256, 0.1341], ["F", "4c", 0.2062, 0.1552, 0.1328]], "relaxed_in": "r²SCAN+U (U = 2.5 eV on Fe and 1.4 eV on Ti)", "before_relaxation": {"source": "a calculated one from the Alexandria database", "space_group": "P-31c", "cell": {"a": 5.175, "c": 9.366}, "sites": [["Fe", "2c", "1/3", "2/3", 0.25], ["Ti", "2b", 0, 0, 0], ["F", "12i", 0.0389, 0.3158, 0.1173]]}}, "notes_on_the_results": {"notes": ["The crystal's relaxation began in space group P-31c with 16 atoms in the primitive cell, and didn't keep that symmetry.", "Through its 6 F, each Fe shares corners with 6 Ti. Through its 6 F, Ti shares corners with 6 Fe.", "The crystal lies 9 meV per atom above another structure of this formula, one from our own calculations in space group P-1. That structure has a formation energy of −3.239 eV per atom and 13.5 Å³ per atom, and is listed with 8 atoms in its primitive cell. On its own mesh of k-points, that structure's gap is 1.5 eV in r²SCAN+U (a full calculation may find another magnetic order, and a gap that differs by about 1 eV).", "Occupations of the d shells' natural orbitals, out of 1 for each spin, with U = 2.5 eV on Fe and 1.4 eV on Ti: Fe1, majority 1.00 × 3, 0.99 × 2 and minority 0.98, 0.08, 0.06, 0.03 × 2; Fe2, majority 1.00 × 3, 0.99 × 2 and minority 0.98, 0.08, 0.06, 0.03, 0.02; Ti, 0.25 × 2, 0.16 × 2, 0.15 in both spins.", "The electrons with a U may settle in several states, and this is the lowest that a search found in this cell. The orbitals with a U have less symmetry than the starting structure, and the atoms were free to follow."]}, "run_times": {"relaxation_and_ground_state": ["The learned potential PET-OMat, first guess at the structure, which DFT may not use (16 atoms): 11 s on 4 vCPUs (AMD EPYC).", "r²SCAN+U single point, 2 runs (16 atoms, 48 k-points, spin-polarised): 24 to 55 s each on 4 vCPUs (AMD EPYC).", "r²SCAN+U search for the lowest filling of the orbitals, 3 runs (spin-polarised, light settings): from 87 s (32 atoms, 8 k-points) to 4.1 min (16 atoms, 18 k-points) on 4 vCPUs (AMD EPYC), summing to 8.1 min.", "r²SCAN+U single point, 8 runs (16 atoms): from 14 s (48 k-points, light settings) to 52 s (48 k-points, spin-polarised) on 4 vCPUs (AMD EPYC), summing to 4.8 min.", "r²SCAN+U single point, 10 runs (32 atoms, spin-polarised, light settings): from 16 s (16 k-points) to 47 s (40 k-points) on 16 vCPUs (AMD EPYC), summing to 5.1 min.", "r²SCAN+U relaxation, 7 runs (spin-polarised): from 29 s (16 atoms, 48 k-points, 7 steps) to 2.8 min (32 atoms, 120 k-points, 2 steps) on 16 vCPUs (AMD EPYC), summing to 6.6 min.", "r²SCAN+U single point with band energies, 2 runs (32 atoms, 120 k-points, spin-polarised): 2.5 min (bands at 53 k-points) and 2.5 min (bands at 70 k-points) on 16 vCPUs (AMD EPYC).", "Together these used 5.4 vCPU-hours."]}}